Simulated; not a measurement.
{"formula": "RbAcTe4", "space_group": "P4/nbm", "property": "orbital make-up of the electronic states", "method": {"name": "r²SCAN+rVV10, with Löwdin's projections of the states", "program": "our DFT code", "known_error": "In our tests on 61 crystals, our DFT code and VASP agreed within 0.05 eV on a centre and 1 point on a share nine times in ten, but another choice of orbitals often changes a share by 10 to 60% of itself, and typically moves a centre by 0.1 eV, or by 0.3 for an early metal's d and 0.7 for a metal's p."}, "notes": ["Our DFT code projects the states on free atoms' orbitals, made orthogonal by Löwdin's method, and our own script averages over energy, so counts and shares are approximate.", "A shell's centre is the mean energy of the middle 80% of its filled states, over all its element's atoms, and its marks are the means around their 10% and 90% points. Its count includes its share of the bonds, so a formally empty shell has one too.", "Energies are from the valence-band top, and states are counted down to −12 eV, or −17 for Rb 4p, Ac 6d, Te 5s and Te 5p. A shell may have gaps between its marks, so its centre is a mean and needn't be a level. Weight in a distant band can pull a mark far out, and the centre too.", "The shares of the highest filled and the lowest empty state are means over any states that are degenerate with them. Those within 0.3 eV can differ, since a flatter band nearby can outweigh that state.", "The rest of the states lies in shells that aren't named, such as most elements' outer s, or in no orbital, as between the atoms. Most metals' empty p shells aren't projected on, so their neighbours' counts and shares take in part of that weight.", "The d shell of Ac is wide enough to take in part of the neighbours' states, so its weight in the filled states can be too high.", "The f shell of Ac is empty in the free atom, so its count is mixed in from other states, and its weight in the filled states depends much on the projection.", "r²SCAN puts the empty f levels of Ac too low, so their share of the lowest empty states can be too high.", "These states are calculated without spin–orbit coupling, which would split Rb 4p and Te 5p.", "The remaining notes are on the crystal's structure and ground state.", "Without spin–orbit coupling, a narrow gap in r²SCAN+rVV10 of a compound of Sb, Te, Hg or Tl can be too wide as well as too narrow."], "structure": {"origin_choice": 2, "cell": {"a": 7.121, "c": 9.195}, "sites": [["Rb", "2a", 0.25, 0.25, 0], ["Ac", "2b", 0.25, 0.25, 0.5], ["Te", "8m", 0.1114, 0.8886, 0.2792]], "relaxed_in": "r²SCAN+rVV10", "starting_structure": "a calculated one from the Alexandria database"}, "values": {"filled_shells": {"Rb 4p": {"electrons_per_atom": 6.0, "centre_eV": -11.47, "lower_mark_eV": -11.7, "upper_mark_eV": -11.4}, "Ac 6d": {"electrons_per_atom": 2.0, "centre_eV": null, "lower_mark_eV": null, "upper_mark_eV": -1.1}, "Ac 5f": {"electrons_per_atom": 0.4, "centre_eV": -3.04, "lower_mark_eV": -10.3, "upper_mark_eV": -0.8}, "Te 5s": {"electrons_per_atom": 1.8, "centre_eV": -10.95, "lower_mark_eV": -12.3, "upper_mark_eV": -9.0}, "Te 5p": {"electrons_per_atom": 4.4, "centre_eV": -2.48, "lower_mark_eV": -4.8, "upper_mark_eV": -1.0}}, "shares_within_0.3_eV_of_the_valence_band_top_percent": {"Te 5p": 84, "Ac 5f": 8, "Ac 6d": 7, "the rest": 1}, "shares_within_0.3_eV_of_the_conduction_band_bottom_percent": {"Te 5p": 65, "Ac 6d": 17, "Te 5s": 8, "Ac 5f": 4, "the rest": 6}, "shares_of_the_highest_filled_state_percent": {"Te 5p": 85, "Ac 5f": 9, "Ac 6d": 6}, "shares_of_the_lowest_empty_state_percent": {"Te 5p": 60, "Ac 6d": 20, "Te 5s": 10, "Ac 5f": 3, "the rest": 7}}, "ground_state": {"method": "r²SCAN+rVV10", "program": "our DFT code", "energy_above_hull_meV_per_atom": 11, "magnetic_order": "none"}, "notes_on_the_results": {"notes": ["Part of Ac 6d lies far down, among the s bands, which pull its lower mark down to −11.0 eV, and can pull its centre too, which comes out at −3.40 eV, so neither is given as a value.", "The highest energy at which Rb 4p holds most of the states is −11.28 eV, and the next band begins 1.00 eV above that."]}, "run_times": {"this_property": ["Our DFT code, r²SCAN+rVV10 single point with density of states (12 atoms, 4×4×4 k-mesh, 384-point k-mesh for the density of states): 19 s on 16 vCPUs (AMD EPYC)."]}}